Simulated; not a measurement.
{"formula": "La6In2Ga", "space_group": "P-62m", "property": "electric field gradients and quadrupole couplings", "method": {"name": "r²SCAN", "program": "dft", "known_error": "In our tests on 74 crystals, none a known magnet or with a U, 83 quadrupole couplings lay typically 10% from the measured ones, but small ones can be far off, and in four salts with nearly degenerate d orbitals Fe's Mössbauer splittings were mostly 1.6 to 3 times too large."}, "notes": ["The gradients are for atoms at rest. Vzz is the tensor's principal value of largest size. A coupling is the size of eQVzz/h, for the isotope's tabulated quadrupole moment Q (Stone, IAEA, INDC(NDS)-0833, 2021). A site's number counts its element's sites in the structure's order.", "Spin–orbit coupling is left out, which can move the gradients at and beside In. In our tests it moved some heavy elements' by next to nothing, and Bi's in Bi₂Se₃ by over half.", "The gradients are those of the magnetic state, whose order, uneven filling of the orbitals or slight distortion can give a site a gradient or an asymmetry that the structure's symmetry forbids. Where it makes a site's atoms differ, the largest is given. An NQR line leaves out the hyperfine field of that order, which would split it.", "The remaining notes are on the crystal's structure and ground state.", "r²SCAN can give a metal moments that are too large, or that the real one lacks, and can choose the wrong order."], "caution": "Some of these results are doubtful; see the notes after them.", "values": {"sites": {"La1": {"Vzz_1e21_V_per_m2": 5.06, "asymmetry": 0.08, "isotope": "139La", "quadrupole_coupling_size_MHz": 25.2, "highest_NQR_line_MHz": 5.4}, "La2": {"Vzz_1e21_V_per_m2": 10.4, "asymmetry": 0.51, "isotope": "139La", "quadrupole_coupling_size_MHz": 51.9, "highest_NQR_line_MHz": 10.8}, "In": {"Vzz_1e21_V_per_m2": 2.87, "asymmetry": 0.0, "isotope": "115In", "quadrupole_coupling_size_MHz": 53.5, "highest_NQR_line_MHz": 8.92}, "Ga": {"Vzz_1e21_V_per_m2": -2.92, "asymmetry": 0.0, "Vzz_axis": "along c", "isotope": "69Ga", "quadrupole_coupling_size_MHz": 12.1, "highest_NQR_line_MHz": 6.04}}}, "structure": {"cell": {"a": 8.611, "c": 4.674}, "sites": [["La", "3f", 0.2507, 0, 0], ["La", "3g", 0.5936, 0, 0.5], ["In", "2c", "1/3", "2/3", 0], ["Ga", "1b", 0, 0, 0.5]], "relaxed_in": "r²SCAN", "starting_structure": "a calculated one from the Alexandria database"}, "ground_state": {"method": "r²SCAN", "program": "dft", "energy_above_hull_meV_per_atom": 8, "magnetic_order": "ferromagnetic", "kind_of_order_is_decided_in_this_method": false}, "notes_on_the_results": {"notes": ["By Löwdin's projections, Ga's p orbital along the axis of Vzz holds 0.80 electrons, and the two across it 0.83 each on average. These counts move charge from anions to cations, so they compare only between sites with like neighbours, and to about 0.03 electron. In our tests an imbalance of under 0.2 electron followed the gradient poorly.", "At La1, La2 and In, a coarser mesh of k-points may change the gradient by up to a quarter, or by 0.04 × 10²¹ V/m² where it is small.", "The remaining notes are on the crystal's structure and ground state.", "The crystal's relaxation moved far from the starting structure.", "The magnetic order is undecided, since a rougher run with opposed spins, which are slight within the atomic spheres, ended near or below parallel spins and wasn't followed up."]}, "run_times": {"this_property": ["r²SCAN single point with electric field gradients, 2 runs (9 atoms, spin-polarised): 76 s (896 k-points) and 2.1 min (1,800 k-points) on 16 vCPUs (AMD EPYC).", "r²SCAN single point (9 atoms, 432 k-points, spin-polarised): 63 s on 16 vCPUs (AMD EPYC).", "Together these used 71 vCPU-minutes."]}}